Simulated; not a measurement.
{"material": "HfNi₂Ga on diamond(001)", "family": "contacts to diamond", "design": {"semiconductor": "diamond", "face": "(001)", "contact": "HfNi2Ga", "termination": null}, "name": "HfNi₂Ga on diamond(001)", "semiconductor": "diamond", "semiconductor_face": "(001)", "contact": "HfNi2Ga", "contact_structure": "relaxed from COD 1523077", "contact_space_group": "Fm-3m", "spin": "none, so any magnetic order is left out", "terminating_element": null, "segregated_element": null, "method": "Periodic cells of alternating semiconductor and contact, each with two interfaces and its own orientation of the contact, which takes the strain. The learned potential PET-MAD chose each cell's endings and arrangement. Our DFT code then relaxed all but the semiconductor's middle in r²SCAN (PAW, 480 eV). A barrier joins r²SCAN's Fermi level to the bulk's HSE06 band edges through the electrostatic potential in that middle, with spin–orbit coupling in the valence edge. It and the interface energy are means of the cell's two interfaces. The interface energy is against the bulk semiconductor and the strained contact, whose strain energy is the learned potential's, at the chemical potentials given, which are in the middle of any range that is left free, and against the pure element for any added atoms. That with no reservoir has each cell at the potentials that favour it least, of those that the two crystals allow. A relaxation has settled once its forces are under 0.12 eV/Å and the next step promises under 0.03 eV, or once they are under 0.35 eV/Å and two steps have gained under 0.03 eV.", "check_against_measurements": {"summary": "This method failed its comparison with measurements on such contacts. Against published hole barriers of 38 contacts on bare or terminated diamond, it was 0.62 eV off (root mean square), and 0.31 eV too high on average. The difference between two contacts or terminations was 0.66 eV off, which ties with the 0.67 eV of predicting none. Compounds and interface energies are unchecked. That comparison came before terminated faces were made to keep their order, and a rerun of most of those cases was no better. The calculated gap is 5.30 eV, against a measured 5.47 (as quoted by Baumann and Nemanich, Journal of Applied Physics 83, 2072, 1998). So these values are this method's, and aren't known to be a real contact's.", "properties": {}}, "notes": ["with one cell, the barrier is that of the arrangement found, and another search could give a different one", "every interface is clean and at 0 K; the search lets the outer 3 to 4 Å of each crystal mix, which for a reactive metal can take up most or all of the contact, as that may be only 11 Å thick", "the search is short and can miss the lowest arrangement, and the barriers have no image lowering or band bending", "the k-mesh is shifted to leave out the zone's centre, so states at a band's very edge aren't sampled; a negative barrier means that the Fermi level lies in the band, and its size is rough", "VASP supplied the band edges' small steps from the k-mesh to the true extrema, and the spin–orbit shift"], "electron_barrier_eV": 4.2, "hole_barrier_eV": 1.09, "hse06_band_gap_eV": 5.3, "interface_energy_J_per_m2": 3.89, "interface_energy_with_no_reservoir_J_per_m2": 4.26, "values_are": "means over the cells", "cells_without_a_result": 0, "barrier_standard_error_eV": 0.14, "barrier_standard_error_is": "from the 0.14 eV by which such a contact's cells usually scatter", "chemical_potentials_against_the_elements_eV": {"C": 0.0, "Hf": -0.74, "Ni": -0.37, "Ga": -0.74}, "cells": [{"contact_face": "(100)", "contact_strains_percent": [-6.5, -6.5], "area_angstrom2": 31.7, "formula": "C89Ga10Hf10Ni16", "electron_barrier_eV": 4.2, "hole_barrier_eV": 1.09, "interface_energy_J_per_m2": 3.89, "k_mesh": [6, 6, 1], "largest_force_eV_per_angstrom": 0.313, "relaxation_settled": true, "thickest_mixed_layer_angstrom": 0.0, "contact_atoms": 36, "contact_atoms_over_3.6_angstrom_from_the_semiconductors": 24, "structure_from_the_learned_potential": {"lattice_angstrom": [[2.518, 5.035, 0.0], [-5.035, 2.518, 0.0], [0.638, -0.779, 31.86]], "species": ["Ga", "Hf", "Hf", "Ga", "Ni", "Ni", "Ni", "Ni", "Ga", "Ga", "Hf", "Hf", "C", "C", "C", "C", "C", "C", "C", "C", "C", "C", "C", "C", "C", "C", "C", "C", "C", "C", "C", "C", "C", "C", "C", "C", "C", "C", "C", "C", "C", "C", "C", "C", "C", "C", "C", "C", "C", "C", "C", "C", "C", "C", "C", "C", "C", "C", "C", "C", "C", "C", "C", "C", "C", "C", "C", "C", "C", "C", "C", "C", "C", "C", "C", "C", "C", "C", "C", "C", "C", "C", "C", "C", "C", "C", "C", "C", "C", "C", "C", "C", "C", "C", "C", "C", "C", "C", "C", "C", "C", "Hf", "Hf", "Ga", "Ga", "Ni", "Ni", "Ni", "Ni", "Ga", "Hf", "Hf", "Ga", "Ni", "Ni", "Ni", "Ni", "Ga", "Ga", "Hf", "Hf", "Ni", "Ni", "Ni", "Ni"], "cartesian_positions_angstrom": [[-1.882, 5.788, -12.377], [-3.191, 3.294, -12.285], [0.662, 4.536, -12.266], [-0.641, 2.035, -12.056], [-2.61, 1.388, -10.632], [-1.322, 4.003, -10.655], [0.042, 0.026, -10.539], [1.32, 2.693, -10.543], [0.404, 4.399, -9.184], [-2.947, 3.453, -9.098], [-0.728, 1.718, -8.681], [-1.73, 6.173, -8.506], [-2.486, 2.515, -7.217], [0.43, 5.048, -7.076], [2.097, 5.052, -7.046], [-2.973, 5.024, -7.035], [0.453, 2.53, -7.032], [-2.482, 1.29, -6.317], [-2.568, 3.747, -6.297], [-0.005, 1.262, -6.22], [0.1, 3.787, -6.247], [-2.597, 6.295, -6.213], [-1.248, 3.8, -5.413], [-1.263, 6.284, -5.398], [-1.25, 1.334, -5.33], [-3.776, 3.702, -5.322], [1.258, 3.792, -5.248], [-1.263, 5.038, -4.491], [-1.259, 2.55, -4.46], [-3.778, 2.492, -4.454], [-3.773, 5.019, -4.424], [1.262, 5.067, -4.428], [0.0, 5.036, -3.561], [-2.518, 2.518, -3.561], [-2.518, 5.036, -3.561], [0.0, 0.0, -3.561], [0.0, 2.518, -3.561], [0.0, 6.294, -2.67], [-2.518, 3.777, -2.67], [-2.518, 6.294, -2.67], [0.0, 1.259, -2.67], [0.0, 3.777, -2.67], [1.259, 3.777, -1.78], [-1.259, 1.259, -1.78], [-1.259, 3.777, -1.78], [-1.259, 6.294, -1.78], [-3.777, 3.777, -1.78], [1.259, 5.036, -0.89], [-1.259, 2.518, -0.89], [-1.259, 5.036, -0.89], [-3.777, 2.518, -0.89], [1.259, 2.518, -0.89], [-2.518, 5.036, 0.0], [0.0, 0.0, 0.0], [0.0, 2.518, 0.0], [0.0, 5.036, 0.0], [-2.518, 2.518, 0.0], [-2.518, 6.294, 0.89], [0.0, 1.259, 0.89], [0.0, 3.777, 0.89], [-2.518, 1.259, 0.89], [-2.518, 3.777, 0.89], [-1.259, 3.777, 1.78], [-1.259, 6.294, 1.78], [-3.777, 3.777, 1.78], [1.259, 3.777, 1.78], [-1.259, 1.259, 1.78], [-1.259, 5.036, 2.67], [-3.777, 2.518, 2.67], [1.259, 2.518, 2.67], [1.259, 5.036, 2.67], [-1.259, 2.518, 2.67], [0.0, 2.518, 3.561], [0.0, 5.036, 3.561], [-2.518, 2.518, 3.561], [-2.518, 5.036, 3.561], [0.0, 0.0, 3.561], [-2.516, 6.295, 4.448], [-0.003, 3.773, 4.458], [-0.0, 1.261, 4.449], [-2.52, 1.262, 4.458], [-2.519, 3.775, 4.459], [1.26, 3.776, 5.319], [-1.257, 1.275, 5.337], [-3.779, 3.755, 5.335], [-1.261, 6.283, 5.358], [-1.264, 3.782, 5.357], [-3.787, 4.989, 6.194], [1.273, 5.078, 6.193], [-1.251, 2.55, 6.26], [-3.799, 2.487, 6.27], [-1.264, 5.031, 6.276], [0.049, 2.561, 7.078], [2.46, 4.992, 7.094], [0.048, 5.071, 7.17], [-2.566, 4.986, 7.172], [-2.525, 2.516, 7.185], [-2.937, 6.318, 7.92], [0.409, 3.738, 7.929], [-2.356, 1.28, 8.044], [-2.674, 3.745, 8.047], [-0.006, 1.282, 8.969], [-1.256, 4.995, 9.354], [-2.532, 2.49, 9.843], [1.274, 3.772, 9.982], [-0.631, 2.995, 11.24], [-1.887, 7.059, 11.254], [-3.267, 4.377, 11.299], [0.751, 5.669, 11.309], [-1.258, 5.026, 12.677], [-2.516, 2.51, 12.953], [1.26, 3.76, 12.956], [0.0, 1.245, 13.087], [0.496, 5.605, 14.571], [-3.016, 4.442, 14.589], [-1.843, 6.782, 14.596], [-0.676, 3.271, 14.588], [-2.518, 2.508, 16.267], [1.262, 3.765, 16.263], [-0.011, 1.254, 16.112], [-1.248, 5.021, 16.423], [-0.58, 3.012, 17.972], [-1.931, 7.037, 17.922], [-3.274, 4.359, 17.924], [0.759, 5.691, 17.967]]}, "structure_relaxed_in_r2scan": {"lattice_angstrom": [[2.518, 5.035, 0.0], [-5.035, 2.518, 0.0], [0.638, -0.79, 32.188]], "species": ["Ga", "Hf", "Hf", "Ga", "Ni", "Ni", "Ni", "Ni", "Ga", "Ga", "Hf", "Hf", "C", "C", "C", "C", "C", "C", "C", "C", "C", "C", "C", "C", "C", "C", "C", "C", "C", "C", "C", "C", "C", "C", "C", "C", "C", "C", "C", "C", "C", "C", "C", "C", "C", "C", "C", "C", "C", "C", "C", "C", "C", "C", "C", "C", "C", "C", "C", "C", "C", "C", "C", "C", "C", "C", "C", "C", "C", "C", "C", "C", "C", "C", "C", "C", "C", "C", "C", "C", "C", "C", "C", "C", "C", "C", "C", "C", "C", "C", "C", "C", "C", "C", "C", "C", "C", "C", "C", "C", "C", "Hf", "Hf", "Ga", "Ga", "Ni", "Ni", "Ni", "Ni", "Ga", "Hf", "Hf", "Ga", "Ni", "Ni", "Ni", "Ni", "Ga", "Ga", "Hf", "Hf", "Ni", "Ni", "Ni", "Ni"], "cartesian_positions_angstrom": [[-1.894, 5.818, -12.491], [-3.187, 3.327, -12.42], [0.643, 4.571, -12.322], [-0.644, 2.067, -12.142], [-2.665, 1.437, -10.675], [-1.369, 4.046, -10.661], [0.054, 0.093, -10.629], [1.341, 2.705, -10.596], [0.382, 4.419, -9.193], [-2.893, 3.576, -8.986], [-0.731, 1.733, -8.736], [-1.715, 6.238, -8.508], [-2.467, 2.504, -7.213], [0.443, 5.034, -7.081], [2.102, 5.062, -7.054], [-2.981, 4.999, -7.058], [0.425, 2.529, -7.028], [-2.48, 1.271, -6.3], [-2.566, 3.74, -6.288], [-0.0, 1.265, -6.203], [0.097, 3.778, -6.238], [-2.614, 6.289, -6.216], [-1.247, 3.798, -5.415], [-1.271, 6.277, -5.401], [-1.249, 1.325, -5.321], [-3.778, 3.703, -5.323], [1.252, 3.784, -5.248], [-1.259, 5.035, -4.49], [-1.26, 2.551, -4.461], [-3.776, 2.488, -4.453], [-3.778, 5.012, -4.429], [1.26, 5.061, -4.426], [0.0, 5.036, -3.561], [-2.518, 2.518, -3.561], [-2.518, 5.036, -3.561], [0.0, 0.0, -3.561], [0.0, 2.518, -3.561], [0.0, 6.294, -2.67], [-2.518, 3.777, -2.67], [-2.518, 6.294, -2.67], [0.0, 1.259, -2.67], [0.0, 3.777, -2.67], [1.259, 3.777, -1.78], [-1.259, 1.259, -1.78], [-1.259, 3.777, -1.78], [-1.259, 6.294, -1.78], [-3.777, 3.777, -1.78], [1.259, 5.036, -0.89], [-1.259, 2.518, -0.89], [-1.259, 5.036, -0.89], [-3.777, 2.518, -0.89], [1.259, 2.518, -0.89], [-2.518, 5.036, 0.0], [0.0, 0.0, 0.0], [0.0, 2.518, 0.0], [0.0, 5.036, 0.0], [-2.518, 2.518, 0.0], [-2.518, 6.294, 0.89], [0.0, 1.259, 0.89], [0.0, 3.777, 0.89], [-2.518, 1.259, 0.89], [-2.518, 3.777, 0.89], [-1.259, 3.777, 1.78], [-1.259, 6.294, 1.78], [-3.777, 3.777, 1.78], [1.259, 3.777, 1.78], [-1.259, 1.259, 1.78], [-1.259, 5.036, 2.67], [-3.777, 2.518, 2.67], [1.259, 2.518, 2.67], [1.259, 5.036, 2.67], [-1.259, 2.518, 2.67], [0.0, 2.518, 3.561], [0.0, 5.036, 3.561], [-2.518, 2.518, 3.561], [-2.518, 5.036, 3.561], [0.0, 0.0, 3.561], [-2.518, 6.29, 4.45], [-0.005, 3.78, 4.45], [0.002, 1.259, 4.448], [-2.52, 1.263, 4.455], [-2.517, 3.772, 4.454], [1.257, 3.776, 5.32], [-1.258, 1.284, 5.335], [-3.776, 3.751, 5.337], [-1.259, 6.287, 5.354], [-1.262, 3.79, 5.356], [-3.791, 4.997, 6.195], [1.268, 5.074, 6.194], [-1.247, 2.55, 6.252], [-3.788, 2.487, 6.257], [-1.26, 5.039, 6.281], [0.043, 2.582, 7.076], [2.471, 4.974, 7.074], [0.052, 5.073, 7.16], [-2.572, 5.0, 7.159], [-2.516, 2.52, 7.162], [-2.934, 6.326, 7.92], [0.414, 3.747, 7.921], [-2.365, 1.287, 8.037], [-2.674, 3.752, 8.038], [0.001, 1.258, 9.0], [-1.26, 5.035, 9.364], [-2.517, 2.514, 9.778], [1.26, 3.778, 9.947], [-0.65, 2.977, 11.26], [-1.867, 7.096, 11.262], [-3.272, 4.377, 11.294], [0.757, 5.692, 11.298], [-1.256, 5.034, 12.73], [-2.518, 2.518, 13.007], [1.26, 3.771, 12.976], [-0.001, 1.255, 13.14], [0.5, 5.611, 14.674], [-3.019, 4.45, 14.685], [-1.85, 6.784, 14.684], [-0.664, 3.273, 14.681], [-2.523, 2.516, 16.408], [1.264, 3.772, 16.382], [-0.009, 1.259, 16.252], [-1.249, 5.026, 16.552], [-0.554, 3.019, 18.128], [-1.949, 7.034, 18.1], [-3.281, 4.395, 18.105], [0.772, 5.681, 18.138]]}}], "notes_on_the_results": {"notes": ["the search could add or remove atoms at the chemical potentials given, as if from a reservoir, and the interface energy includes what that gained; had the two crystals been their only source, with pure elements left over, the same cells would give 4.26 J/m², or less if those elements reacted in turn"]}, "run_times": ["structure search with the learned potential PET-MAD (125 atoms): 596 s on 16 vCPUs (Intel Xeon).", "r²SCAN relaxation in our DFT code (125 atoms): 153 s on 16 vCPUs (AMD EPYC).", "r²SCAN single point in our DFT code (125 atoms): 591 s on 16 vCPUs (AMD EPYC)."]}